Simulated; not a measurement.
{"formula": "CaB6", "space_group": "Pm-3m", "property": "electron–phonon coupling and superconductivity", "method": {"name": "An attempt at harmonic phonons and their coupling to the electrons by linear response in r²SCAN, without spin–orbit coupling, and then at the isotropic Eliashberg equations, with an assumed μ* of 0.13, the conventional value (arXiv:cond-mat/9604124), which we take at the phonons' root mean square energy", "program": "dft"}, "notes": ["The DFT code relaxed the crystal again in r²SCAN, where its volume is the same. Linear response gave its harmonic phonons and their coupling to the electrons, on a mesh that stands for a supercell 14 Å wide. The electrons' smearing of 0.4 eV, with which the phonons were calculated, can hide a weak charge-density wave. For the sums over the Fermi surface, the phonons and their coupling were interpolated onto a much denser mesh."], "caution": "Some of these results are doubtful; see the notes after them.", "values": {"electron_phonon_coupling_lambda": null, "superconducting_temperature_K": null}, "structure": {"cell": {"a": 4.137}, "sites": [["Ca", "1a", 0, 0, 0], ["B", "6f", 0.2019, 0.5, 0.5]], "relaxed_in": "r²SCAN", "starting_structure": "a measured one from the Crystallography Open Database"}, "ground_state": {"method": "r²SCAN", "program": "dft", "energy_above_hull_meV_per_atom": 0, "magnetic_order": "none"}, "notes_on_the_results": {"notes": ["No value is given. It is a semimetal or a poor metal, with a plasma energy of 0.5 eV in r²SCAN, whose few carriers depend too much on the functional and the mesh. There were 2 runs, in which the phonons' mesh, the k-points and the Fermi surface's mesh stood for supercells of the following widths. At 12, 37 and 99 Å, the run couldn't be completed. At 14, 43 and 115 Å, the plasma energy was too low, and λ was 0.031.", "The run's numbers follow all the same. They may be far off.", "Coupling: λ = 0.03, with 0.02 states per eV per atom at r²SCAN's Fermi level. The phonons that couple have a logarithmic mean of 48.8 meV and a root mean square of 73.3 meV, so λ⟨ω²⟩ = 166 meV². That product goes inversely as the mass of the atoms that move, so it weighs light atoms most, and compares the strength of scattering only between crystals of like masses. The highest phonon is 158.6 meV.", "Phonons under 68.8 meV give half of λ. By wavevector, the 1% of the zone that couples most strongly gives half. The three lowest of the 21 branches give 12%. By the atoms that move, Ca gives 0.00 and B gives 0.03.", "Transition: the isotropic Eliashberg equations give none down to 0.1 K with an assumed repulsion of μ* = 0.13, or even 0.10.", "The coupling makes the electrons 1 + λ = 1.03 times as heavy, and with that their heat capacity over the temperature is γ = 0.27 mJ/(mol K²) per formula unit. The bands alone give a plasma energy of E = 0.5 eV and a Fermi speed of v = 0.23 × 10⁶ m/s, in the mean over directions. With no isotropic transition, no gap, penetration depth or coherence length is given.", "With an eighth of the points on the mesh for the Fermi surface, λ comes out 6% higher. The density of states on the mesh for the Fermi surface is 22% below the converged one, so λ is probably about as much too low. The figure that is given for the states at the Fermi level is the converged one, and not the mesh's. These numbers are from the run at 14, 43 and 115 Å. The usual correction of the interpolated phonons, from the Fermi surface's mesh, couldn't be had, so they are interpolated plainly, which can put λ a fifth or more off.", "The remaining notes are on the crystal's structure and ground state.", "The ground state's bands, in r²SCAN, touch or overlap only slightly, and that functional can close a real gap."], "on_the_method": {"known_error": "In our tests on 39 superconductors it gave 0.3 to 5.5 times the measured transition temperature, and typically 1.3 times, on 20 its λ was typically 1.5 times the value inferred from experiment, and a few metals that hardly superconduct, or don't, got transitions of up to 12 K. Those runs had passed the checks that this one failed."}}, "run_times": {"this_property": ["r²SCAN single point, 2 runs (7 atoms): 5 s (128 k-points) and 5 s (1,372 k-points) on 4 vCPUs (AMD EPYC).", "r²SCAN relaxation (7 atoms, 9×9×9 k-mesh, 2 steps): 5 s on 4 vCPUs (AMD EPYC).", "r²SCAN DFPT electron–phonon coupling with its ground state, Boltzmann resistivity and Eliashberg equations, stopped by an error (7 atoms, 9×9×9 k-mesh, 3×3×3 q-mesh): 4.0 min on 16 vCPUs (AMD EPYC).", "r²SCAN DFPT electron–phonon coupling with its ground state, Boltzmann resistivity and Eliashberg equations (7 atoms, 864 k-points, 32-point q-mesh, 16,384-point fine k- and q-mesh): 5.7 min on 16 vCPUs (AMD EPYC).", "Together these used 2.6 vCPU-hours."]}}